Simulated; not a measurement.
{"material": "amorphous P₀.₇Sc₀.₃O₂.₂ on GaN", "family": "amorphous insulators on GaN and silicon carbide", "design": {"channel": "GaN", "host": "P", "guest": "Sc", "share": 0.3, "nitrogen": 0}, "what": "one cell of amorphous P₀.₇Sc₀.₃O₂.₂", "formula": "Sc10O75P24", "method": "Quenched from the melt with the learned potential PET-MAD, which also gave the vibrations, and relaxed with its cell in r²SCAN (our DFT code). The gap with vibrations is from one snapshot, so its difference from the gap at rest is noisy. A gap is at Γ. It passes over one filled level for every 20 anions, and up to as many empty ones that are spread over fewer than ten atoms. The optical permittivity is from r²SCAN in VASP.", "check_against_measurements": {"summary": "Barriers for holes were compared with 18 photoemission values from three groups, mostly of simple oxides on GaN. A change of insulator within one group's values was 0.63 eV off, against 1.03 eV for predicting no change, but among the metal oxides alone it was hardly better than predicting no change. Barriers for electrons failed the same check (1.6 eV off, no better than no change), and oxynitrides, the interface's own dipole and the other properties are unchecked.", "properties": {"barrier for holes": {"bar": "missed, with an error in a change of 0.63 eV, where 0.5 was allowed and predicting no change gives 1.03", "least_change_taken_as_resolved": "0.65 eV"}}, "failed": {"barrier for electrons": "an error in a change of 1.63 eV, against a bar of 0.50 and 1.60 for predicting no change"}}, "known_limit": "Against 12 measured cases on GaN and SiC, ten of this method's conduction edges were within about 0.8 eV, as often high as low. MgO's was about 3 eV too low, and that of an oxide of Al and Ti 1.5 eV too high. So a change in the barrier for electrons between insulators was no better than predicting none.", "caveats": ["By our own rule, a cell is partly crystallised if its cations' strongest Bragg peak is over half a perfect crystal's. Glassy ones have 0.15 to 0.4 of it, and some lie between.", "The hybrid's gaps of these glasses can miss those of real films by about 2 eV either way. Silica's is 9.9 eV against a measured 8.9 (Afanas'ev and Stesmans, 2000), and MgO's barriers on GaN are 2.3 eV for holes and 0.1 for electrons, against a measured 1.2 and 2.8 (Supardan and colleagues, 2019)."], "quench_ps": 14.1, "partly_crystallised": false, "density_g_cm3": 2.392, "optical_permittivity_zz": 2.441, "gap_ev": {"r2scan": 5.231, "hse06": 6.713, "dielectric_dependent_pbe0": 9.33, "dielectric_dependent_pbe0_with_vibrations": 9.108}, "cations": {"P": {"anions_around": 4.0, "median_bond_angstrom": 1.523}, "Sc": {"anions_around": 5.8, "median_bond_angstrom": 2.08}}, "largest_force_left_ev_angstrom": 0.045, "structure_from_learned_potential": {"lattice_angstrom": [[11.961, 0.0, 0.0], [0.0, 11.961, 0.0], [0.0, 0.0, 11.961]], "sites_fractional": [["Sc", 0.2574, 0.5384, 0.8121], ["P", 0.6196, 0.6075, 0.4486], ["Sc", 0.5546, 0.7048, 0.2067], ["O", 0.1604, 0.4253, 0.3385], ["P", 0.0784, 0.5943, 0.0074], ["O", 0.674, 0.5436, 0.1776], ["P", 0.6924, 0.0423, 0.6312], ["O", 0.2434, 0.1728, 0.3129], ["O", 0.9476, 0.297, 0.2171], ["O", 0.273, 0.3514, 0.4979], ["O", 0.9913, 0.8708, 0.7876], ["Sc", 0.788, 0.559, 0.0409], ["O", 0.5106, 0.6776, 0.8461], ["O", 0.411, 0.4474, 0.8091], ["O", 0.6461, 0.6181, 0.7124], ["O", 0.5726, 0.3229, 0.7702], ["O", 0.6236, 0.6951, 0.3582], ["O", 0.6994, 0.2755, 0.4967], ["P", 0.8363, 0.3032, 0.1584], ["Sc", 0.1608, 0.0465, 0.5807], ["P", 0.4418, 0.3337, 0.7746], ["P", 0.634, 0.0831, 0.932], ["O", 0.6405, 0.2159, 0.9387], ["O", 0.7952, 0.7154, 0.1245], ["O", 0.4605, 0.8945, 0.4418], ["O", 0.5376, 0.3939, 0.2283], ["O", 0.6571, 0.489, 0.3809], ["P", 0.2298, 0.4125, 0.065], ["P", 0.259, 0.3213, 0.6239], ["O", 0.5153, 0.678, 0.0487], ["O", 0.7063, 0.156, 0.6843], ["O", 0.3655, 0.0682, 0.7276], ["O", 0.3946, 0.8227, 0.9603], ["O", 0.8521, 0.847, 0.9719], ["O", 0.3542, 0.4353, 0.1243], ["O", 0.1097, 0.7184, 0.0363], ["O", 0.5286, 0.0659, 0.8528], ["O", 0.103, 0.968, 0.9424], ["P", 0.7299, 0.1723, 0.432], ["O", 0.787, 0.191, 0.1305], ["P", 0.6613, 0.3319, 0.8798], ["Sc", 0.7713, 0.3131, 0.6497], ["O", 0.3961, 0.8333, 0.7102], ["O", 0.8611, 0.1677, 0.4132], ["O", 0.746, 0.3575, 0.2551], ["O", 0.2729, 0.5644, 0.461], ["Sc", 0.2554, 0.915, 0.9921], ["P", 0.9615, 0.1884, 0.5021], ["O", 0.7856, 0.9207, 0.1606], ["O", 0.7068, 0.061, 0.4979], ["O", 0.5635, 0.9785, 0.2763], ["O", 0.2296, 0.881, 0.608], ["P", 0.0936, 0.7858, 0.1574], ["O", 0.4408, 0.8177, 0.2441], ["O", 0.7892, 0.4833, 0.6427], ["O", 0.9164, 0.2658, 0.5923], ["O", 0.1995, 0.2133, 0.6323], ["O", 0.9727, 0.8404, 0.1423], ["O", 0.2075, 0.8576, 0.8154], ["O", 0.6298, 0.4229, 0.9559], ["O", 0.1095, 0.5734, 0.8882], ["O", 0.4442, 0.5821, 0.2453], ["P", 0.7635, 0.6064, 0.6452], ["O", 0.1155, 0.0342, 0.7424], ["O", 0.4033, 0.2357, 0.8554], ["P", 0.6574, 0.449, 0.2587], ["P", 0.4012, 0.1, 0.8422], ["P", 0.2688, 0.0651, 0.3758], ["O", 0.6677, 0.8076, 0.8089], ["O", 0.7287, 0.6365, 0.5193], ["O", 0.5991, 0.0507, 0.0482], ["O", 0.0999, 0.7103, 0.2522], ["O", 0.218, 0.4177, 0.6918], ["O", 0.9584, 0.5728, 0.0347], ["P", 0.0927, 0.938, 0.8193], ["Sc", 0.8212, 0.8807, 0.8073], ["P", 0.2721, 0.806, 0.7041], ["O", 0.5752, 0.9954, 0.6389], ["O", 0.1578, 0.5223, 0.0905], ["O", 0.6751, 0.1605, 0.3214], ["O", 0.3364, 0.0589, 0.941], ["O", 0.7124, 0.6299, 0.9102], ["O", 0.1807, 0.3161, 0.1261], ["O", 0.7712, 0.3327, 0.8209], ["O", 0.5214, 0.5789, 0.5139], ["O", 0.3655, 0.41, 0.3352], ["O", 0.1639, 0.0019, 0.4062], ["P", 0.4344, 0.7024, 0.9543], ["P", 0.4593, 0.9202, 0.3178], ["P", 0.6395, 0.6872, 0.8248], ["Sc", 0.4211, 0.9573, 0.5934], ["O", 0.9971, 0.0771, 0.5481], ["O", 0.3532, 0.9998, 0.2944], ["O", 0.8295, 0.392, 0.0693], ["O", 0.1805, 0.8772, 0.1379], ["O", 0.0505, 0.2435, 0.4326], ["O", 0.7334, 0.0285, 0.8832], ["P", 0.4213, 0.4615, 0.2326], ["P", 0.2579, 0.4547, 0.4131], ["O", 0.782, 0.9603, 0.6644], ["O", 0.2484, 0.4034, 0.9436], ["P", 0.8474, 0.8292, 0.0964], ["O", 0.2475, 0.6827, 0.7104], ["Sc", 0.6894, 0.0531, 0.1899], ["Sc", 0.109, 0.2779, 0.2802], ["O", 0.3373, 0.6236, 0.9401], ["O", 0.8419, 0.6899, 0.6908], ["O", 0.3931, 0.3015, 0.6576], ["O", 0.3294, 0.0784, 0.4914]]}, "structure_after_r2scan": {"lattice_angstrom": [[11.565, 0.151, -0.25], [0.151, 11.825, -0.263], [-0.25, -0.263, 12.161]], "sites_fractional": [["Sc", 0.2487, 0.5368, 0.8141], ["P", 0.6321, 0.6256, 0.4435], ["Sc", 0.5892, 0.7051, 0.1977], ["O", 0.1609, 0.4325, 0.3353], ["P", 0.0623, 0.5821, 0.0018], ["O", 0.6833, 0.5358, 0.1833], ["P", 0.7043, 0.0445, 0.6278], ["O", 0.2524, 0.1639, 0.3172], ["O", 0.9592, 0.2847, 0.211], ["O", 0.2771, 0.3559, 0.4931], ["O", 0.9901, 0.8751, 0.7869], ["Sc", 0.7661, 0.5402, 0.0303], ["O", 0.4925, 0.6744, 0.8487], ["O", 0.4103, 0.4472, 0.8108], ["O", 0.6285, 0.6331, 0.7053], ["O", 0.5777, 0.3167, 0.7728], ["O", 0.6563, 0.7051, 0.3546], ["O", 0.6896, 0.2781, 0.5122], ["P", 0.8382, 0.2939, 0.1629], ["Sc", 0.1581, 0.0424, 0.5771], ["P", 0.4422, 0.3313, 0.7734], ["P", 0.6393, 0.0801, 0.9324], ["O", 0.652, 0.2146, 0.9393], ["O", 0.7614, 0.7161, 0.1168], ["O", 0.4736, 0.8829, 0.4396], ["O", 0.5436, 0.392, 0.2368], ["O", 0.6698, 0.497, 0.3859], ["P", 0.2314, 0.4068, 0.0668], ["P", 0.2583, 0.3234, 0.6138], ["O", 0.5183, 0.6647, 0.0484], ["O", 0.7375, 0.1544, 0.6881], ["O", 0.3588, 0.062, 0.7229], ["O", 0.3897, 0.8207, 0.9753], ["O", 0.8531, 0.8283, 0.9731], ["O", 0.3524, 0.447, 0.1346], ["O", 0.0961, 0.7076, 0.0311], ["O", 0.5338, 0.0646, 0.8456], ["O", 0.1014, 0.9912, 0.9333], ["P", 0.7238, 0.1789, 0.4377], ["O", 0.7826, 0.1814, 0.1413], ["P", 0.6692, 0.3285, 0.8822], ["Sc", 0.7812, 0.3178, 0.658], ["O", 0.4007, 0.8299, 0.7066], ["O", 0.8553, 0.1877, 0.4085], ["O", 0.7603, 0.3551, 0.2649], ["O", 0.2634, 0.5727, 0.4763], ["Sc", 0.2522, 0.9272, 0.9929], ["P", 0.9646, 0.2044, 0.494], ["O", 0.7777, 0.9222, 0.1526], ["O", 0.7244, 0.0632, 0.4984], ["O", 0.5638, 0.9778, 0.2813], ["O", 0.2203, 0.8726, 0.6082], ["P", 0.0938, 0.7788, 0.1504], ["O", 0.4562, 0.807, 0.2382], ["O", 0.7853, 0.4921, 0.6591], ["O", 0.9262, 0.2893, 0.584], ["O", 0.1982, 0.2148, 0.6154], ["O", 0.9582, 0.8107, 0.1568], ["O", 0.2122, 0.8705, 0.814], ["O", 0.6317, 0.4234, 0.9571], ["O", 0.093, 0.5561, 0.885], ["O", 0.4659, 0.5901, 0.2501], ["P", 0.7555, 0.6158, 0.6563], ["O", 0.1052, 0.0411, 0.7337], ["O", 0.402, 0.2356, 0.8482], ["P", 0.6664, 0.448, 0.2668], ["P", 0.4004, 0.0981, 0.8358], ["P", 0.2674, 0.054, 0.3769], ["O", 0.6481, 0.8136, 0.8248], ["O", 0.738, 0.6449, 0.5305], ["O", 0.597, 0.054, 0.0433], ["O", 0.1321, 0.7106, 0.2419], ["O", 0.2132, 0.4199, 0.6843], ["O", 0.938, 0.5664, 0.0253], ["P", 0.0906, 0.9503, 0.8133], ["Sc", 0.8169, 0.8658, 0.8074], ["P", 0.2721, 0.8055, 0.7048], ["O", 0.5757, 0.0215, 0.6283], ["O", 0.141, 0.5097, 0.0867], ["O", 0.6583, 0.1674, 0.3304], ["O", 0.3401, 0.0626, 0.9342], ["O", 0.7041, 0.6233, 0.8992], ["O", 0.1937, 0.3084, 0.1275], ["O", 0.7827, 0.3353, 0.83], ["O", 0.522, 0.6142, 0.4938], ["O", 0.3729, 0.4302, 0.3435], ["O", 0.155, 0.0009, 0.401], ["P", 0.427, 0.6969, 0.9624], ["P", 0.4657, 0.9081, 0.3183], ["P", 0.623, 0.6905, 0.8258], ["Sc", 0.4288, 0.9476, 0.5897], ["O", 0.9935, 0.0902, 0.539], ["O", 0.3468, 0.9782, 0.2975], ["O", 0.8234, 0.3771, 0.0735], ["O", 0.1617, 0.8816, 0.122], ["O", 0.0552, 0.2502, 0.4249], ["O", 0.7426, 0.0214, 0.8885], ["P", 0.4275, 0.4727, 0.2408], ["P", 0.2577, 0.4648, 0.4167], ["O", 0.7773, 0.9443, 0.6623], ["O", 0.2543, 0.3962, 0.9487], ["P", 0.8349, 0.8203, 0.0937], ["O", 0.2458, 0.6831, 0.72], ["Sc", 0.6796, 0.0559, 0.1942], ["Sc", 0.1212, 0.2763, 0.2783], ["O", 0.3237, 0.6224, 0.9479], ["O", 0.8318, 0.7012, 0.7137], ["O", 0.3958, 0.2998, 0.6542], ["O", 0.3311, 0.0636, 0.4928]]}, "run_times": ["r²SCAN and HSE06 on the channel's crystal in our DFT code (4 atoms): 11 s on 16 vCPUs (Intel Xeon).", "melt, quench and vibrations of the glass with PET-MAD, 6 runs (109 atoms): 4,209 to 4,578 s each on 4 vCPUs (AMD EPYC).", "r²SCAN relaxation of the glass in our DFT code, 5 runs (109 atoms): 296 to 672 s each on 16 vCPUs (AMD EPYC, Intel Xeon).", "levels of the glass in our DFT code, once with HSE06 and twice with dielectric-dependent PBE0, 5 runs (109 atoms): 243 to 1,082 s each on 16 vCPUs (AMD EPYC, Intel Xeon).", "r²SCAN relaxation of the glass in our DFT code, with no result: 1,463 s on 16 vCPUs (AMD EPYC).", "melt and quench of the insulator on the channel with PET-MAD, 10 runs (292 atoms): 1,144 to 2,740 s each on 16 vCPUs (AMD EPYC).", "r²SCAN relaxation of the stack in our DFT code, 10 runs (382 atoms): 506 to 1,544 s each on 16 vCPUs (Intel Xeon)."]}